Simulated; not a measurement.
{"formula": "Sr2FeSbO6", "space_group": "I4/m", "property": "Bader charges", "method": {"name": "r²SCAN+U (U = 2.5 eV on Fe), with Bader's analysis of the density", "program": "our DFT code", "known_error": "In our tests on over 100 crystals, our DFT code's and VASP's mean charges of an element differed by 0.01 e in the median, and by about 0.3 e at most, in perchlorates, where our DFT code's match a calculation with all the electrons."}, "notes": ["A Bader charge is not an oxidation state: in a salt it's usually smaller, and in an alloy it also counts how the atoms share the space.", "Our own script averages the atoms' charges, and gives any maximum of the density on a bond between two like atoms of a non-metal or metalloid to those atoms.", "The values leave out spin–orbit coupling.", "The remaining notes are on the crystal's structure and ground state.", "In our tests on oxides, the gap in r²SCAN with a U missed measured ones by 0.5 eV on average, and was about as often too wide as too narrow.", "r²SCAN+U can choose the wrong magnetic order, or give one to a crystal that really has none."], "values": {"mean_charges_e": {"Sr": 1.63, "Fe": 1.97, "Sb": 3.05, "O": -1.38}, "mean_basin_volumes_Å3": {"Sr": 15.7, "Fe": 7.3, "Sb": 8.6, "O": 12.9}}, "structure": {"cell": {"a": 5.582, "c": 8.003}, "sites": [["Sr", "4d", 0, 0.5, 0.25], ["Fe", "2a", 0, 0, 0], ["Sb", "2b", 0, 0, 0.5], ["O", "4e", 0, 0, 0.2524], ["O", "8h", 0.2152, 0.2891, 0]], "relaxed_in": "r²SCAN+U (U = 2.5 eV on Fe)", "starting_structure": "a calculated one from the Open Quantum Materials Database"}, "ground_state": {"method": "r²SCAN+U", "program": "our DFT code", "energy_above_hull_meV_per_atom": 0, "magnetic_order": "antiferromagnetic"}, "run_times": {"this_property": ["Our DFT code, r²SCAN+U single point with Bader charges (20 atoms, 150 k-points, spin-polarised): 18 s on 16 vCPUs (AMD EPYC)."]}}